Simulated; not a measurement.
{"formula": "Rb3Mo2Br9", "space_group": "P6_3/mmc", "property": "Bader charges", "method": {"name": "r²SCAN+U+rVV10 (U = 2.7 eV on Mo), with Bader's analysis of the density", "program": "our DFT code", "known_error": "In our tests on over 100 crystals, our DFT code's and VASP's mean charges of an element differed by 0.01 e in the median, and by about 0.3 e at most, in perchlorates, where our DFT code's match a calculation with all the electrons."}, "notes": ["A Bader charge is not an oxidation state: in a salt it's usually smaller, and in an alloy it also counts how the atoms share the space.", "Our own script averages the atoms' charges, and gives any maximum of the density on a bond between two like atoms of a non-metal or metalloid to those atoms.", "The remaining notes are on the crystal's structure and ground state.", "r²SCAN+U+rVV10 can choose the wrong magnetic order, or give one to a crystal that really has none."], "caution": "The crystal's structure or ground state is in some doubt; see the notes after the results.", "structure": {"cell": {"a": 7.42, "c": 18.756}, "sites": [["Rb", "2b", 0, 0, 0.25], ["Rb", "4f", "1/3", "2/3", 0.0668], ["Mo", "4f", "1/3", "2/3", 0.6622], ["Br", "6h", 0.5013, 1.0026, 0.25], ["Br", "12k", 0.1677, 0.3354, 0.5868]], "relaxed_in": "r²SCAN+U+rVV10 (U = 2.7 eV on Mo)", "starting_structure": "a measured one from the Crystallography Open Database"}, "values": {"mean_charges_e": {"Rb": 0.87, "Mo": 1.5, "Br": -0.62}, "mean_basin_volumes_Å3": {"Rb": 29.4, "Mo": 15.0, "Br": 36.5}}, "ground_state": {"method": "r²SCAN+U+rVV10", "program": "our DFT code", "energy_above_hull_meV_per_atom": 0, "magnetic_order": "antiferromagnetic"}, "notes_on_the_results": {"notes": ["The remaining notes are on the crystal's structure and ground state.", "The gap in r²SCAN+U+rVV10 may be too narrow, but a U on Mo or W can also open a gap in a crystal that is really a metal.", "A U works against bonds between atoms of Mo or W, and favours moments in their place: in our tests with r²SCAN, it removed the pairs of MoO₂'s measured structure, and took the real La₂Mo₂O₇ from 9 to 67 meV per atom above the hull. Here such atoms have moments and lie near enough to bond, so those moments, the structure and any gap may be false, and the crystal may seem more stable than it is."]}, "run_times": {"this_property": ["Our DFT code, r²SCAN+U+rVV10 single point with Bader charges (56 atoms, 30 k-points, spin-polarised): 3.7 min on 16 vCPUs (AMD EPYC)."]}}